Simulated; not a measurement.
{"formula": "WCrIr2", "space_group": "I4/mmm", "property": "relaxed structure and formation energy", "method": {"name": "r²SCAN", "program": "dft", "known_error": "On magnetic metals in our tests, it missed measured formation enthalpies by 0.08 eV per atom and volumes by 2% on average. Its competing phases and elements may have used any of our builds. Put on one zero, their energies agreed within 0.13 meV per atom in nine of ten, but about one magnetic run in fifty ended in another state."}, "notes": ["A learned potential took the relaxation's first steps, and DFT finished it. No distortion of lower symmetry was looked for, except any that an order of spins or orbitals brings, so the crystal may be unstable against one.", "The values with spin–orbit coupling rest on a further run, with no atom moved and the spins started along c. All the others leave it out.", "The hull is built from a list of measured and predicted phases of these elements, in the same method. Most of those were relaxed by a learned potential and then loosely by DFT, which in a few left the potential's cell as it was.", "In our tests the cohesive energies of 22 transition metals missed by 0.4 eV per atom on average, and a compound carries its elements' errors in proportion.", "The states at the Fermi level are averaged over about 0.1 eV.", "The formation energy is relative to bcc W, antiferromagnetic bcc Cr and fcc Ir.", "Our list of phases has no other structure of this formula, so none was compared.", "r²SCAN puts the magnetic metals Cr, Fe and Co too low in energy beside many of their compounds, so one that has been made can seem unstable, most of all where that element is among its competing phases. In our tests, the formation energies of CoSb, Co₂P, Zr₂Co, HfCo₂, FeGe, FeSi and Cr₃Si lay about 0.1 to 0.2 eV per atom above measured ones, but those of Pt's alloys with Cr or Fe (CrPt₃, FePt, FePt₃ and Fe₃Pt) lay about as far below.", "r²SCAN can give a metal moments that are too large, or that the real one lacks, and can choose the wrong order."], "values": {"formation_energy_eV_per_atom": -0.241, "energy_above_hull_meV_per_atom": 34, "cohesive_energy_eV_per_atom": 6.67, "band_gap_eV": 0.0, "states_at_fermi_level_per_eV_per_atom": 0.61, "unenhanced_sommerfeld_coefficient_mJ_per_K2_per_mol_of_atoms": 1.44, "density_g_per_cm3": 18.16, "volume_Å3_per_atom": 14.18, "magnetic_order": "antiferromagnetic", "kind_of_order_is_decided_in_this_method": true, "net_moment_μB_per_formula_unit": 0.0, "formation_energy_with_spin_orbit_eV_per_atom": -0.238, "band_gap_with_spin_orbit_eV": 0.0, "states_at_fermi_level_with_spin_orbit_per_eV_per_atom": 0.62, "dimensions_of_bonding": 3, "is_polar": false, "nearest_neighbours_Å": {"Cr–Ir": 2.71, "W–Ir": 2.71}, "neighbours": {"W": "8 Ir at 2.71 Å and 4 Cr at 2.74 Å [cuboctahedron]", "Cr": "8 Ir at 2.71 Å and 4 W at 2.74 Å [cuboctahedron]", "Ir": "4 W at 2.71 Å, 4 Cr at 2.71 Å and 4 Ir at 2.74 Å [cuboctahedron]"}, "shortest_distances_of_other_pairs_Å": {"W–W": 3.87, "Cr–Cr": 3.87}, "lowest_mixture_of_other_formulas": [{"formula": "CrIr", "space_group": "Pmma", "share_of_atoms": 0.5, "formation_energy_eV_per_atom": -0.249, "structure_is_by_analogy": true}, {"formula": "WIr", "space_group": "Pmma", "share_of_atoms": 0.5, "formation_energy_eV_per_atom": -0.301, "structure_is_from": "the Materials Project"}], "energy_above_that_mixture_meV_per_atom": 34}, "structure": {"cell": {"a": 3.87, "c": 7.573}, "sites": [["W", "2a", 0, 0, 0], ["Cr", "2b", 0, 0, 0.5], ["Ir", "4d", 0, 0.5, 0.25]], "relaxed_in": "r²SCAN", "before_relaxation": {"source": "a calculated one from the Alexandria database", "space_group": "I4/mmm", "cell": {"a": 3.856, "c": 7.671}, "sites": [["W", "2a", 0, 0, 0], ["Cr", "2b", 0, 0, 0.5], ["Ir", "4d", 0, 0.5, 0.25]]}}, "run_times": {"relaxation_and_ground_state": ["The learned potential PET-OMat, first guess at the structure, which DFT may not use (4 atoms): 10 s on 4 vCPUs (AMD EPYC).", "r²SCAN single point, 12 runs: from 3 s (4 atoms, 147 k-points, spin-polarised) to 21 s (8 atoms, 810 k-points, spin-polarised) on 4 vCPUs (AMD EPYC), summing to 1.9 min.", "r²SCAN single point (16 atoms, 256 k-points, spin-polarised, light settings): 40 s on 16 vCPUs (Intel Xeon).", "r²SCAN relaxation, 3 runs (4 atoms, spin-polarised): from 7 s (800 k-points, 5 steps) to 10 s (600 k-points, 6 steps) on 4 vCPUs (AMD EPYC), summing to 25 s.", "r²SCAN relaxation, 6 runs (spin-polarised): from 8 s (4 atoms, 3,456 k-points, 3 steps) to 50 s (16 atoms, 192 k-points, 6 steps) on 16 vCPUs, summing to 2.2 min.", "r²SCAN single point (4 atoms, 576 k-points, spin-polarised, light settings): 6 s on 4 vCPUs (AMD EPYC).", "r²SCAN single point with band energies (8 atoms, 810 k-points, bands at 175 k-points, spin-polarised): 13 s on 16 vCPUs (Intel Xeon).", "r²SCAN single point with density of states (8 atoms, 216 k-points, 1,728-point k-mesh for the density of states, spin-polarised): 12 s on 16 vCPUs (Intel Xeon).", "r²SCAN+SOC single point with density of states (8 atoms, 216 k-points, 1,728-point k-mesh for the density of states): 51 s on 16 vCPUs (Intel Xeon).", "Together these used 77 vCPU-minutes."]}}